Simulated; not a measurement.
{"formula": "YAgTeSe", "space_group": "P2_1", "property": "Pockels effect", "method": {"name": "r²SCAN perturbation theory for χ⁽²⁾, the Raman tensors and the Born charges, and r²SCAN+rVV10 finite displacements for the vibrations at Γ, in a clamped cell at 0 K and at low optical frequency", "program": "The DFT code, with our own scripts for combining those by Veithen, Gonze and Ghosez's formula", "known_error": "In our tests on three crystals whose gaps in r²SCAN are under 1.5 eV, CdSe's r was 0.9 times the measured one, GaAs's 1.4 times, and CuCl's had the wrong sign."}, "notes": ["r is in Voigt's notation, with x along a, y along b and z normal to both. Symmetry gives the entries that aren't listed, and all change sign in the inverted crystal.", "Each largest value is over all polarisations of the light and directions of the field. The field's sense, which isn't given, is the one that makes r positive, and its parts' signs follow that.", "A field E changes the refractive index n by −n³rE/2.", "The electrons' and the ions' parts are given for the six largest entries only.", "The values leave out spin–orbit coupling.", "The remaining notes are on the crystal's structure and ground state.", "r²SCAN+rVV10 puts Cu's and Ag's filled d levels too high, so such a compound's gap is typically 0.6 to 1.1 eV too narrow, and can close."], "values": {"largest_r_pm_per_V": 2.56, "largest_n3r_pm_per_V": 71.6, "largest_n3r_over_the_permittivity_along_the_field_pm_per_V": 3.96, "of_the_largest_r": {"light_polarised": "at θ = 54° from z and φ = 104° from x", "field": "at θ = 50° from z and φ = 70° from x", "electrons_part_pm_per_V": 1.74, "ions_part_pm_per_V": 0.82, "clamped_permittivity_along_the_field": 18.1, "vibrations_that_give_most": [{"frequency_cm-1": 50, "part_pm_per_V": 0.25, "kinetic_energy": "42% on Ag, 26% on Y and 24% on Te"}, {"frequency_cm-1": 126, "part_pm_per_V": 0.25, "kinetic_energy": "43% on Se, 28% on Ag, 16% on Te and 13% on Y"}, {"frequency_cm-1": 178, "part_pm_per_V": -0.23, "kinetic_energy": "57% on Se and 37% on Y"}]}, "r_pm_per_V": {"r22": 2.17, "r43": 1.65, "r61": -1.38, "r32": 1.32, "r12": -0.94, "r63": -0.43, "r52": -0.35, "r41": 0.26}, "electrons_parts_pm_per_V": {"r22": 2.38, "r43": 0.73, "r61": -1.0, "r32": 0.75, "r12": -1.1, "r63": -0.11}, "ions_parts_pm_per_V": {"r22": -0.21, "r43": 0.92, "r61": -0.38, "r32": 0.57, "r12": 0.16, "r63": -0.32}, "refractive_indices_for_light_polarised": {"at θ = 88° from z and φ = 180° from x": 2.912, "at θ = 2° from z and φ = 0° from x": 3.023, "along b": 3.051}}, "structure": {"cell": {"a": 4.435, "b": 6.944, "c": 6.935, "beta": 91.11}, "sites": [["Ag", "2a", 0.0024, 0, 0.2471], ["Y", "2a", 0.2107, 0.4832, 0.2757], ["Te", "2a", 0.2921, 0.1963, 0.9476], ["Se", "2a", 0.2717, 0.7889, 0.546]], "relaxed_in": "r²SCAN+rVV10", "starting_structure": "a calculated one from the Open Quantum Materials Database"}, "ground_state": {"method": "r²SCAN+rVV10", "program": "dft", "energy_above_hull_meV_per_atom": 48, "magnetic_order": "none"}, "notes_on_the_results": {"notes": ["The electrons' response keeps r²SCAN's own gap, which is about 1.1 eV on its k-mesh, though a mesh can miss the band edges. The cell is clamped, as above its acoustic resonances, so the part that a piezoelectric strain adds is left out.", "The product n³r is largest for about the same light and field as r.", "The ratio of n³r to the clamped permittivity along the field is largest for about the same light and field as r."]}, "run_times": {"this_property": ["r²SCAN DFPT Raman tensors and χ⁽²⁾ with their ground state (8 atoms, 80 k-points, 539-point k-mesh for the density and further k-points of its own for the field's response): 10 min on 16 vCPUs (AMD EPYC).", "r²SCAN+rVV10 finite-difference Γ-point phonons with their ground state (8 atoms, 112 k-points): 2.9 min on 16 vCPUs (Intel Xeon).", "r²SCAN DFPT permittivity and Born charges with their ground state (8 atoms, 112 k-points, further k-points of its own for the field's response): 55 s on 16 vCPUs (AMD EPYC).", "Together these used 3.7 vCPU-hours."]}}